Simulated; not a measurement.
{"formula": "SnGeS3", "space_group": "P2_1/c", "property": "point defect", "of": {"defect": "S vacancy", "site": ["S", "4e", 0.0529, 0.6769, 0.9196]}, "method": {"name": "DD-RSH-CAM supercell at one k-point, with the atoms held where r²SCAN+rVV10 left them after a search in PBEsol, and corrected for its size", "program": "VASP 6.6.1, with our DFT code for the band gap and the permittivities, and pydefect 0.10.1 for the correction", "known_error": "Seven anion vacancies' levels were 0.2 eV from measured ones on average."}, "notes": ["The remaining notes are on the crystal's structure and ground state.", "The gap in r²SCAN+rVV10 is typically 20 to 30% too narrow, by our tests."], "caution": "Some of these results are doubtful; see the notes after them.", "structure": {"cell": {"a": 7.312, "b": 10.14, "c": 6.849, "beta": 105.2}, "sites": [["Sn", "4e", 0.1234, 0.0802, 0.2743], ["Ge", "4e", 0.3177, 0.7093, 0.4966], ["S", "4e", 0.0529, 0.6769, 0.9196], ["S", "4e", 0.2225, 0.5054, 0.415], ["S", "4e", 0.4907, 0.2159, 0.6873]], "relaxed_in": "r²SCAN+rVV10", "starting_structure": "a measured one from the Crystallography Open Database"}, "values": {"host_band_gap_eV": 2.45, "stable_charges": [0], "further_charges_may_be_stable": true, "transition_levels": []}, "ground_state": {"method": "r²SCAN+rVV10", "program": "our DFT code", "energy_above_hull_meV_per_atom": 0, "magnetic_order": "none"}, "notes_on_the_results": {"notes": ["Charges from +2 to 0 were calculated, in a supercell of 60 atoms whose images lie 10.1 Å apart. There, at one mean-value k-point, away from Γ, VASP relaxed six defect structures with PBEsol, and then, with r²SCAN+rVV10, the best at each charge that the defect held. A relaxation stops, often at its first step in the second functional, once it is predicted to gain under 4 meV more in the first or 8 meV in the second, and that gain is counted. One that runs out of steps may have up to 50 meV left. The size correction (after Kumagai and Oba) uses a static permittivity of 9 to 57 by axis. Of three sites it is on the one that is lowest at a charge of +2, by 0.01 and 0.44 eV in PBEsol. Its other charges were started only there, and on another site its levels may differ.", "VASP then ran DD-RSH-CAM on one of the defect's structures and on the perfect cell, with the atoms held. Those are the states that were stable in r²SCAN or might become so, and the hybrid hasn't tested any other charge. The valence-band top is the perfect cell's highest level, moved by r²SCAN's step from its k-point to the true top, and the gap of 2.5 eV is DD-RSH-CAM's by our DFT code. These values leave out spin–orbit coupling, which hardly changes the ground state's gap. DD-RSH-CAM's share of exact exchange falls from 100% at short range to 14% at long range, which is the inverse of the crystal's electronic permittivity, and is half way between at 0.4 Å.", "The defect seems to be neutral at every Fermi level, with no level found in the gap. No positive state was found to be stable in the gap. No negative state was found to be stable in the gap.", "Counting from the valence-band top, the study from r²SCAN+rVV10's energies, in HSE06's gap of 2.2 eV, has no level in the gap.", "At a charge of 0, its nearest Ge (at first 2.20 Å away) moves about 0.55 Å inwards.", "No run was made at a negative charge, since the search stops where PBEsol shows no level of the defect's own for more electrons, so such a state isn't ruled out.", "The study in r²SCAN has these doubts, which the hybrid hasn't tested. A separate search, for the crystal's doping limits, found this defect lower, with a formation energy at the valence-band top of 2.09 eV at a charge of −1 and 2.86 eV at −2, though perhaps on another site. So a stable charge or a level may be missing or wrong here.", "The remaining notes are on the crystal's structure and ground state.", "Learned potentials relaxed some other structures of this formula and put them higher, and DFT didn't calculate them, so one may still be lower."]}, "run_times": {"this_property": ["Our DFT code, r²SCAN DFPT permittivity and Born charges with their ground state (20 atoms, 32 k-points, further k-points of its own for the field's response): 51 s on 16 vCPUs (AMD EPYC).", "Our DFT code, RPA@r²SCAN dielectric matrix at one q-point with its ground state (20 atoms, 2 k-points, 2,044 empty bands, 150 eV screening cutoff): 61 s on 16 vCPUs (AMD EPYC).", "Our DFT code, DD-RSH-CAM single point (20 atoms, 24 k-points): 50 s on 32 vCPUs (AMD EPYC).", "Our DFT code, DD-RSH-CAM's screened stand-in single point with band energies (20 atoms, 24 k-points, bands at 2 k-points): 2.9 min on 32 vCPUs (AMD EPYC).", "Our DFT code, r²SCAN single point (20 atoms, 20 k-points): 8 s on 4 vCPUs (AMD EPYC).", "Our DFT code, r²SCAN single point (20 atoms, 90 k-points): 15 s on 16 vCPUs (AMD EPYC).", "Our DFT code, r²SCAN single point with band energies, 2 runs (20 atoms, 20 k-points): 9 s (bands at 30 k-points) and 16 s (bands at 78 k-points) on 16 vCPUs (AMD EPYC).", "Our DFT code, r²SCAN single point with band energies (20 atoms, 20 k-points, bands at 10 k-points): 10 s on 4 vCPUs (AMD EPYC).", "Our DFT code, HSE06 single point with band energies (20 atoms, 24 k-points, bands at 2 k-points): 2.1 min on 32 vCPUs (AMD EPYC).", "Our DFT code, r²SCAN single point with band energies (20 atoms, 40 k-points, bands at 4 k-points): 20 s on 4 vCPUs (AMD EPYC).", "Our DFT code, r²SCAN DFPT Γ-point phonons, permittivity and Born charges with their ground state (20 atoms, 32 k-points, further k-points of its own for the field's response): 88 s on 16 vCPUs (AMD EPYC).", "Our DFT code, r²SCAN DFPT Γ-point phonons with their ground state (20 atoms, 120 k-points): 2.5 min on 16 vCPUs (AMD EPYC).", "pydefect, finite-size charge corrections, 5 runs: 3 s each on 4 vCPUs (AMD EPYC), summing to 15 s.", "Its runs, timed or not, include those on the perfect crystal, and the semilocal search for the defect's structures."]}}